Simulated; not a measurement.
{"formula": "Li5TaO5", "space_group": "C2/m", "property": "point defect", "of": {"defect": "N on O's site", "site": ["O", "2d", 0, 0.5, 0.5]}, "method": {"name": "HSE06 supercell at one k-point, with the atoms held where r²SCAN left them after a search in PBEsol, and corrected for its size", "program": "VASP 6.6.1, with our DFT code for the band gap and the permittivities, and pydefect 0.10.1 for the correction", "known_error": "Only two deep acceptors' levels were checked, which were 0.06 and 0.13 eV deeper than measured."}, "notes": ["Charges from +1 to −1 were calculated, in a supercell of 88 atoms whose images lie 9.7 Å apart. There, at one mean-value k-point, away from Γ, VASP relaxed twelve defect structures with PBEsol, and then, with r²SCAN, the best at each charge that the defect held. A relaxation stops, often at its first step in the second functional, once it is predicted to gain under 4 meV more in the first or 8 meV in the second, and that gain is counted. One that runs out of steps may have up to 50 meV left. The size correction (after Kumagai and Oba) uses a static permittivity of 12 to 33 by axis. Of three sites it is on the one that is lowest at a charge of −1, by 0.80 and 0.80 eV in PBEsol. Its other charges were started only there, and on another site its levels may differ.", "Each charge's spin was chosen at a k-point that splits degenerate levels, and in PBEsol unless another came close there, so a higher one may be the true one. Only the nearest neighbours are listed, so longer bonds may be left out.", "In such a compound of Ta, HSE06's gap may be too wide as well as too narrow, and the levels' depths err with it.", "The remaining notes are on the crystal's structure and ground state.", "In a wide-gap oxide of Ti, V, Nb, Ta, Mo or W, the gap in r²SCAN is typically 0 to 15% below the measured edge of absorption, by our tests."], "caution": "The crystal's structure or ground state is in some doubt; see the notes after the results.", "structure": {"cell": {"a": 9.709, "b": 3.993, "c": 5.794, "beta": 108.64}, "sites": [["Li", "2a", 0, 0, 0], ["Li", "4i", 0.2856, 0, 0.1535], ["Li", "4i", 0.3081, 0, 0.6393], ["Ta", "2c", 0, 0, 0.5], ["O", "2d", 0, 0.5, 0.5], ["O", "4i", 0.1459, 0, 0.3265], ["O", "4i", 0.1569, 0, 0.8177]], "relaxed_in": "r²SCAN", "starting_structure": "a calculated one from the Materials Project"}, "values": {"host_band_gap_eV": 5.37, "stable_charges": [1, 0, -1], "transition_levels": [{"charges": "+1/0", "above_valence_band_eV": 1.29, "below_conduction_band_eV": 4.08}, {"charges": "0/-1", "above_valence_band_eV": 1.73, "below_conduction_band_eV": 3.63}]}, "ground_state": {"method": "r²SCAN", "program": "our DFT code", "energy_above_hull_meV_per_atom": 4, "magnetic_order": "none"}, "notes_on_the_results": {"notes": ["VASP then ran HSE06 on three of the defect's structures and on the perfect cell, with the atoms held. Those are the states that were stable in r²SCAN or might become so, and the hybrid hasn't tested any other charge. The valence-band top is the perfect cell's highest level, moved by r²SCAN's step from its k-point to the true top, and the gap of 5.4 eV is HSE06's by our DFT code. These values leave out spin–orbit coupling, which narrows the ground state's gap by 0.05 eV.", "As the Fermi level rises through the gap, the defect's charge goes from +1 to 0, then −1. (+1/0) lies 1.29 eV above the valence-band top and 4.08 eV below the conduction-band bottom. (0/−1) lies 1.73 eV above the valence-band top and 3.63 eV below the conduction-band bottom.", "Counting from the valence-band top, the study from r²SCAN's energies, in the same gap, has (+1/0) at 1.33 eV; (0/−1) at 1.80 eV.", "At a charge of −1, it has 2 Ta at 1.93 Å and 4 Li at 2.21 to 2.32 Å, where O had 2 Ta at 2.00 Å and 4 Li at 2.25 to 2.39 Å. At a charge of 0, with one unpaired electron and 57% of the atoms' spin on one N, it has 2 Ta at 2.02 Å and 4 Li at 2.22 to 2.43 Å, where O had 2 Ta at 2.00 Å and 4 Li at 2.25 to 2.39 Å. At a charge of +1, with two unpaired electrons and 61% of the atoms' spin on one N, it has 2 Ta at 2.11 Å and 4 Li at 2.35 to 2.45 Å, where O had 2 Ta at 2.00 Å and 4 Li at 2.25 to 2.39 Å.", "The remaining notes are on the crystal's structure and ground state.", "Learned potentials relaxed some other structures of this formula and put them higher, and DFT didn't calculate them, so one may still be lower."]}, "run_times": {"this_property": ["Our DFT code, r²SCAN single point (11 atoms, 100 k-points): 6 s on 4 vCPUs (AMD EPYC).", "Our DFT code, HSE06 single point with band energies (11 atoms, 50 k-points, bands at 5 k-points): 25 s on 16 vCPUs (AMD EPYC).", "Our DFT code, r²SCAN single point with band energies (11 atoms, 240 k-points, bands at 4 k-points): 8 s on 4 vCPUs (AMD EPYC).", "Our DFT code, r²SCAN DFPT Γ-point phonons, permittivity and Born charges with their ground state (11 atoms, 100 k-points, further k-points of its own for the field's response): 19 s on 16 vCPUs (AMD EPYC).", "pydefect, finite-size charge corrections, 14 runs: 2 to 3 s each on 4 vCPUs, summing to 36 s.", "Its runs, timed or not, include those on the perfect crystal, and the semilocal search for the defect's structures."]}}